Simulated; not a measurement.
{"formula": "Ba8Pd2PtAu", "space_group": "P2/m", "property": "electric field gradients and quadrupole couplings", "method": {"name": "r²SCAN", "program": "our DFT code", "known_error": "These runs use's own PAW data, which differ from the ground state's."}, "notes": ["The gradients are for atoms at rest. Vzz is the tensor's principal value of largest size. A coupling is the size of eQVzz/h, for the isotope's tabulated quadrupole moment Q (Stone, IAEA, INDC(NDS)-0833, 2021). A site's number counts its element's sites in the structure's order.", "Spin–orbit coupling is left out, which can move the gradients at and beside Pt and Au. In our tests it moved some heavy elements' by next to nothing, and Bi's in Bi₂Se₃ by over half.", "At Ba1, Ba2, Ba3, Pd and Pt, a coarser mesh of k-points may change the gradient by up to a quarter, or by 0.04 × 10²¹ V/m² where it is small.", "We haven't compared a gradient at Pt with measurement, so the known error doesn't cover it."], "caution": "Some of these results are doubtful; see the notes after them.", "values": {"sites": {"Ba1": {"Vzz_1e21_V_per_m2": 5.48, "asymmetry": 0.69, "isotope": "137Ba", "quadrupole_coupling_size_MHz": 31.3, "highest_NQR_line_MHz": 16.8}, "Ba2": {"Vzz_1e21_V_per_m2": 4.89, "asymmetry": 0.16, "isotope": "137Ba", "quadrupole_coupling_size_MHz": 27.9, "highest_NQR_line_MHz": 14.0}, "Ba3": {"Vzz_1e21_V_per_m2": 5.12, "asymmetry": 0.88, "isotope": "137Ba", "quadrupole_coupling_size_MHz": 29.2, "highest_NQR_line_MHz": 16.4}, "Pd": {"Vzz_1e21_V_per_m2": 2.33, "asymmetry": 0.78, "isotope": "105Pd", "quadrupole_coupling_size_MHz": 37.1, "highest_NQR_line_MHz": 10.2}, "Pt": {"Vzz_1e21_V_per_m2": 3.75, "asymmetry": 0.43}, "Au": {"Vzz_1e21_V_per_m2": 10.3, "asymmetry": 0.31, "Vzz_axis": "along b", "isotope": "197Au", "quadrupole_coupling_size_MHz": 136, "highest_NQR_line_MHz": 69.0}}}, "structure": {"cell": {"a": 7.577, "b": 9.439, "c": 7.655, "beta": 90.15}, "sites": [["Ba", "2m", 0.216, 0, 0.8069], ["Ba", "2n", 0.2058, 0.5, 0.8175], ["Ba", "4o", 0.286, 0.2409, 0.3098], ["Pd", "2i", 0, 0.2474, 0], ["Pt", "1g", 0.5, 0, 0.5], ["Au", "1h", 0.5, 0.5, 0.5]], "relaxed_in": "r²SCAN", "starting_structure": "a calculated one from the Alexandria database"}, "ground_state": {"method": "r²SCAN", "program": "our DFT code", "energy_above_hull_meV_per_atom": 0, "magnetic_order": "none"}, "notes_on_the_results": {"notes": ["By Löwdin's projections in our DFT code, Au's d orbitals hold 9.70 electrons, and dxy + dx²−y² − (dxz + dyz)/2 − dz² is 0.00, with z along the axis of Vzz. These counts move charge from anions to cations, so they compare only between sites with like neighbours, and to about 0.03 electron. A positive imbalance makes Vzz more positive, but uneven p orbitals, which aren't counted, often outweigh it.", "The gradient at Pd and Pt is what is left of large parts that cancel. In our repeats of gradients over 0.3 × 10²¹ V/m² that passed our other checks, our DFT code's and VASP's sizes differed by over a quarter at 3 of 36 sites of Pd.", "The gradient at Au is less sure than the known error says. Those of linear gold(I) were 11 to 38% too small, and those of square-planar gold(III) up to 1.9 mm/s off, most of all where the measured one is near zero.", "Where the asymmetry is near 1, Vzz's sign and axis say little."]}, "run_times": {"this_property": ["Our DFT code, r²SCAN single point with electric field gradients (12 atoms, 360 k-points): 1.7 min on 4 vCPUs (Intel Xeon).", "Our DFT code, r²SCAN single point with electric field gradients on a coarser k-mesh as a check (12 atoms, 160 k-points): 59 s on 4 vCPUs (Intel Xeon).", "Our DFT code, r²SCAN single point (12 atoms, 160 k-points): 29 s on 16 vCPUs (AMD EPYC).", "Together these used 19 vCPU-minutes."]}}